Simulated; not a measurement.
{"formula": "Y3Zn4Ge4", "space_group": "Immm", "property": "electric field gradients and quadrupole couplings", "method": {"name": "r²SCAN", "program": "dft", "known_error": "In our tests on 74 crystals, 83 quadrupole couplings of various elements lay typically 10% from the measured ones, and within 25% four times in five, though small ones can be far off."}, "notes": ["The gradients are for atoms at rest. Vzz is the tensor's principal value of largest size. A coupling is the size of eQVzz/h, for the isotope's tabulated quadrupole moment Q (Stone, IAEA, INDC(NDS)-0833, 2021). A site's number counts its element's sites in the structure's order."], "caution": "Some of these results are doubtful; see the notes after them.", "values": {"sites": {"Y1": {"Vzz_1e21_V_per_m2": -2.84, "asymmetry": 0.13}, "Y2": {"Vzz_1e21_V_per_m2": -2.55, "asymmetry": 0.69}, "Zn1": {"Vzz_1e21_V_per_m2": -2.3, "asymmetry": 0.08, "Vzz_axis": "along c", "isotope": "67Zn", "quadrupole_coupling_size_MHz": 6.78, "highest_NQR_line_MHz": 2.03}, "Zn2": {"Vzz_1e21_V_per_m2": 0.4, "asymmetry": 0.48, "Vzz_axis": "along c (towards a neighbouring Ge)", "isotope": "67Zn", "quadrupole_coupling_size_MHz": 1.19, "highest_NQR_line_MHz": 0.344}, "Ge1": {"Vzz_1e21_V_per_m2": 6.67, "asymmetry": 0.2, "isotope": "73Ge", "quadrupole_coupling_size_MHz": 31.6, "highest_NQR_line_MHz": 5.25}, "Ge2": {"Vzz_1e21_V_per_m2": 2.59, "asymmetry": 0.05, "isotope": "73Ge", "quadrupole_coupling_size_MHz": 12.3, "highest_NQR_line_MHz": 2.04}}}, "structure": {"cell": {"a": 4.072, "b": 4.151, "c": 24.986}, "sites": [["Y", "2a", 0, 0, 0], ["Y", "4j", 0.5, 0, 0.3578], ["Zn", "4i", 0, 0, 0.2506], ["Zn", "4j", 0.5, 0, 0.0941], ["Ge", "4i", 0, 0, 0.4514], ["Ge", "4j", 0.5, 0, 0.1894]], "relaxed_in": "r²SCAN", "starting_structure": "a calculated one from the Open Quantum Materials Database"}, "ground_state": {"method": "r²SCAN", "program": "dft", "energy_above_hull_meV_per_atom": 47, "magnetic_order": "none"}, "notes_on_the_results": {"notes": ["At Zn2, a coarser mesh of k-points changes the gradient by 12%.", "At Y1, Y2, Ge1 and Ge2, a coarser mesh of k-points may change the gradient by up to a quarter, or by 0.04 × 10²¹ V/m² where it is small."]}, "run_times": {"this_property": ["r²SCAN single point with electric field gradients (11 atoms, 960 k-points): 19 s on 16 vCPUs (AMD EPYC).", "r²SCAN single point with electric field gradients (11 atoms, 384 k-points): 19 s on 4 vCPUs (AMD EPYC).", "Together these used 6.3 vCPU-minutes."]}}